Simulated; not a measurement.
{"formula": "Mn4Nb2O9", "space_group": "P-3c1", "property": "the electronic and static permittivities, Born charges and optical vibrations at Γ", "method": {"name": "the dielectric response, starting from the crystal as relaxed in B3LYP", "program": "our DFT code", "run_in": "B3LYP", "as_run": ["Our DFT code calculated the response to a field and the vibrations at Γ by perturbation theory in B3LYP, for the relaxed crystal, in its magnetic order. The force constants come from a coarser k-mesh than usual, on which soft polar vibrations come out too soft."], "by_quantity": ["birefringence: B3LYP, of the electrons alone, at long wavelengths; in size", "refractive index: B3LYP, of the electrons alone, at long wavelengths"], "in_general": "Perturbation theory gives the electronic permittivity and, except in most magnets, the Born charges. Where it can't take the ground state's functional, another stands in. Harmonic vibrations give the ions' part. Against measurements, r²SCAN's electronic permittivity was typically 5% off (HSE06's 2%), at worst 31% high or 66% low, and the top frequency 3%. Across 120 crystals, r²SCAN's static permittivity was typically 4% off below 20, and 21% above. Our DFT code gives the electrons' response and force constants. A repeat uses VASP. Our own scripts take slopes where runs give only forces or Berry phases, impose symmetry and sum rules, find the modes, and apply Gonze and Lee's formulas."}, "notes": ["Our DFT code calculated the response to a field and the vibrations at Γ by perturbation theory in B3LYP, for the relaxed crystal, in its magnetic order. The force constants come from a coarser k-mesh than usual, on which soft polar vibrations come out too soft."], "values": {"electronic_permittivity": 4.68, "static_permittivity": 20.3, "refractive_index": 2.162, "birefringence": 0.085, "lowest_optical_vibration_at_Γ_in_cm⁻¹": 64, "highest_vibration_at_Γ_without_the_longitudinal_shift_in_cm⁻¹": 768, "highest_vibration_at_Γ_with_the_longitudinal_shift_in_cm⁻¹": 768}, "structure": {"cell": {"a": 5.345, "c": 14.485}, "sites": [["Mn", "4d", "1/3", "2/3", 0.0177], ["Mn", "4d", "1/3", "2/3", 0.3006], ["Nb", "4c", 0, 0, 0.1425], ["O", "6f", 0.2783, 0, 0.25], ["O", "12g", 0.0245, 0.332, 0.914]], "relaxed_in": "B3LYP", "starting_structure": "a measured one from the Crystallography Open Database"}, "notes_on_the_results": {"notes": ["Electronic permittivity ε∞, with the ions held: 4.80 in the plane of a and b and 4.43 along c, with a mean of 4.68. Well below the gap and above the vibrations, the mean gives a refractive index of 2.162, and the birefringence is 0.085, with the lower index for a field along c.", "Born charges in e, as means over directions: Mn1 +2.77, Mn2 +2.41 (principal values +1.81, +2.70 and +2.70), Nb +5.76, O1 −2.44 (principal values −3.01, −2.67 and −1.63), O2 −2.43 (principal values −4.11, −1.78 and −1.38).", "Static permittivity, with the ions free and the cell held: 19.3 in the plane of a and b and 22.1 along c, with a mean of 20.3. Of the 15.6 that the ions add to the mean, 2.91 comes from the vibration at 219 cm⁻¹ (kinetic energy 55% O, 31% Mn and 14% Nb), 2.07 from that at 198 cm⁻¹ (83% Mn and 17% O) and 1.86 from that at 270 cm⁻¹ (66% O and 31% Nb). The lowest vibration that adds 0.1 or more is at 65 cm⁻¹ (45% Mn, 34% Nb and 20% O), and adds 0.37. The polar vibrations' mean frequency, weighted by what each adds and taken over inverse squares, is 192 cm⁻¹.", "Optical vibrations at Γ, without the longitudinal shift, run from 64 to 768 cm⁻¹, and number 87. The lowest one's kinetic energy is 39% Mn, 34% Nb and 27% O, and the highest one's 95% O. With the field that a long polar wave brings, the polar vibrations reach 753 cm⁻¹ at most, so the highest frequency is still the 768 of one that isn't polar."]}, "run_times": {"this_calculation": ["Our DFT code, B3LYP DFPT Γ-point phonons with their ground state (30 atoms, 9 k-points, spin-polarised): 30 min on 32 vCPUs (Intel Xeon).", "Our DFT code, B3LYP single point (30 atoms, 36 k-points, spin-polarised): 88 s on 16 vCPUs (AMD EPYC).", "Our DFT code, B3LYP DFPT permittivity and Born charges with their ground state (30 atoms, 36 k-points, spin-polarised): 22 min on 32 vCPUs (Intel Xeon).", "Together these used 28 vCPU-hours."]}}